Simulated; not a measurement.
{"formula": "Sc11Ge10", "space_group": "I4/mmm", "property": "phonon spectrum", "method": {"name": "harmonic phonons by finite displacements in r²SCAN", "program": "The DFT code for the forces and phonopy 4.13 for the interpolation, with our own scripts for the force constants and sums", "known_error": "In our tests on crystals that r²SCAN makes metals without moments, the entropy at 298 K was typically 2% from the measured one and at worst 13% too low (13 crystals), the highest optical frequency at Γ, without any longitudinal shift, typically 4% and at worst 14% (14), and the zone's boundary wasn't tested."}, "notes": ["The force constants are from frozen waves at 3 distinct wavevectors, on a superlattice that is at least 14 Å across.", "The electrons are smeared by 0.15 eV, which weakens any anomaly that comes from the Fermi surface.", "The sums over the modes are given whether or not the crystal survives to each temperature, and leave out anharmonicity, thermal expansion and the electrons' part.", "The k-points can move a metal's low modes far: in our tests a denser mesh raised one by half in one metal, and made a large imaginary one real in another.", "An instability that the Fermi surface causes between the calculated wavevectors could be missed, as could a weak one to a uniform strain.", "The Debye temperature is that of a Debye spectrum with the same mean frequency, and can lie far from the usual one, which rests on the sound waves.", "The dispersion's lines are in the reciprocal axes of the conventional cell, and run from Γ up to the wave that doubles the primitive cell. A point with * is interpolated, which is least sure for the lowest branches, and can make a real mode imaginary. Only the lowest and the highest modes are listed, and … stands for the rest.", "Wavevectors q are in the reciprocal axes of the conventional cell."], "structure": {"cell": {"a": 10.276, "c": 15.308}, "sites": [["Sc", "4e", 0, 0, 0.3372], ["Sc", "8h", 0.1762, 0.1762, 0], ["Sc", "16n", 0, 0.2521, 0.1895], ["Sc", "16n", 0, 0.3282, 0.3984], ["Ge", "4d", 0, 0.5, 0.25], ["Ge", "4e", 0, 0, 0.1158], ["Ge", "8h", 0.3754, 0.3754, 0], ["Ge", "8i", 0.3564, 0, 0], ["Ge", "16m", 0.2069, 0.2069, 0.3213]], "relaxed_in": "r²SCAN", "starting_structure": "a calculated one from the Materials Project"}, "values": {"has_imaginary_modes": false, "highest_frequency_cm-1": 334, "optical_frequencies_at_gamma_cm-1": [78, 78, 81, 84, 90, 92, 92, 93, 95, 96, 101, 101, 103, 105, 106, 106, 108, 108, 111, 112, 112, 112, 115, 115, 117, 119, 122, 123, 123, 123, 125, 125, 128, 129, 129, 136, 138, 140, 141, 141, 142, 148, 148, 148, 149, 149, 154, 157, 157, 157, 158, 158, 161, 161, 161, 164, 164, 169, 171, 171, 171, 173, 173, 174, 174, 174, 175, 175, 176, 177, 178, 178, 184, 184, 184, 184, 185, 190, 190, 190, 193, 196, 196, 196, 198, 198, 210, 210, 213, 217, 217, 217, 220, 222, 228, 234, 245, 248, 248, 250, 252, 252, 254, 254, 259, 259, 259, 260, 260, 265, 265, 266, 266, 268, 270, 281, 281, 289, 300, 325, 325, 327, 329], "frequencies_at_zone_boundary_cm-1": {"q = (1/2, 1/2, 0)": [58, 62, 67, 68, 73, 80, 84, 84, 86, 88, 89, 90, 91, 92, 98, 99, 99, 99, 103, 106, 112, 114, 116, 116, 116, 118, 118, 123, 123, 124, 124, 124, 126, 128, 129, 131, 133, 136, 137, 138, 138, 140, 140, 140, 142, 147, 147, 149, 150, 153, 153, 155, 155, 156, 157, 158, 159, 161, 163, 164, 164, 164, 166, 168, 168, 169, 169, 172, 172, 173, 174, 176, 177, 177, 178, 184, 185, 185, 187, 187, 187, 189, 190, 195, 195, 198, 200, 200, 204, 208, 209, 211, 212, 218, 223, 224, 225, 226, 239, 242, 243, 245, 245, 245, 250, 254, 254, 258, 262, 264, 264, 264, 265, 266, 267, 267, 268, 268, 280, 286, 293, 298, 317, 326, 326, 334], "q = (0, 0, 1)": [63, 63, 68, 68, 82, 82, 85, 85, 87, 92, 94, 95, 95, 95, 97, 98, 101, 103, 103, 109, 111, 113, 113, 114, 114, 114, 116, 117, 119, 119, 122, 122, 123, 125, 126, 126, 126, 126, 133, 136, 140, 144, 144, 144, 145, 145, 148, 149, 150, 151, 151, 154, 164, 164, 165, 165, 165, 166, 166, 166, 167, 167, 167, 168, 169, 170, 172, 173, 173, 173, 174, 174, 176, 176, 176, 177, 181, 181, 184, 184, 192, 192, 194, 196, 197, 198, 198, 198, 199, 209, 209, 212, 215, 215, 217, 223, 229, 229, 234, 245, 245, 247, 251, 252, 255, 255, 257, 257, 258, 260, 260, 263, 264, 265, 265, 265, 268, 268, 282, 282, 294, 296, 324, 324, 327, 329]}, "dispersion_cm-1": {"(ζ, 0, 0)": {"ζ = 0": [0, 0, 0, 78, 78, 81, 84, 90, 91, 91, 93, 95, 96, 101, 101, 103, 105, 106, 106, 108, 108, 111, "…", 289, 300, 325, 325, 327, 329], "ζ = 1/2*": [52, 56, 73, 73, 74, 82, 84, 84, 86, 88, 88, 92, 93, 94, 95, "…", 301, 321, 323, 328, 331], "ζ = 1": [63, 63, 68, 68, 82, 82, 85, 85, 87, 92, 94, 95, 95, 95, 97, 98, 101, 103, 103, 109, "…", 294, 296, 324, 324, 327, 329]}, "(ζ, ζ, 0)": {"ζ = 0": [0, 0, 0, 78, 78, 81, 84, 90, 91, 91, 93, 95, 96, 101, 101, 103, 105, 106, 106, 108, 108, 111, "…", 289, 300, 325, 325, 327, 329], "ζ = 1/4*": [32, 39, 66, 74, 80, 83, 83, 85, 85, 87, 89, 91, 93, 96, 98, "…", 301, 320, 325, 327, 332], "ζ = 1/2": [58, 62, 67, 68, 73, 80, 84, 84, 86, 88, 89, 90, 91, 92, 98, 99, "…", 293, 298, 317, 326, 326, 334]}, "(0, 0, ζ)": {"ζ = 0": [0, 0, 0, 78, 78, 81, 84, 90, 91, 91, 93, 95, 96, 101, 101, 103, 105, 106, 106, 108, 108, 111, "…", 289, 300, 325, 325, 327, 329], "ζ = 1/2*": [35, 35, 54, 81, 81, 82, 85, 88, 88, 88, 92, 93, 93, 97, 97, 98, 104, 106, 106, 111, 111, "…", 293, 297, 324, 324, 327, 329], "ζ = 1": [63, 63, 68, 68, 82, 82, 85, 85, 87, 92, 94, 95, 95, 95, 97, 98, 101, 103, 103, 109, "…", 294, 296, 324, 324, 327, 329]}}, "density_of_states": {"bin_width_cm-1": 20, "percent_of_modes": [0, 0, 1, 3, 9, 9, 12, 10, 15, 10, 6, 4, 8, 8, 2, 0, 3]}, "mean_frequency_cm-1": 175, "mean_frequency_by_element_cm-1": {"Sc": 195, "Ge": 152}, "debye_temperature_of_the_mean_frequency_K": 335, "widest_gap_cm-1": 16, "branch_groups": [{"branches": 118, "range_cm-1": [0, 270], "kinetic_energy_percent": {"Sc": 51, "Ge": 49}}, {"branches": 4, "range_cm-1": [277, 301], "kinetic_energy_percent": {"Sc": 83, "Ge": 17}}, {"branches": 4, "range_cm-1": [317, 334], "kinetic_energy_percent": {"Sc": 73, "Ge": 27}}], "zero_point_energy_meV_per_atom": 32.5, "vibrational_free_energy_meV_per_atom": {"50 K": 32, "100 K": 29, "200 K": 12, "298 K": -16, "600 K": -145, "1000 K": -375}, "vibrational_entropy_J_per_K_mol_atoms": {"50 K": 2.4, "100 K": 9.8, "200 K": 22.8, "298 K": 31.9, "600 K": 48.7, "1000 K": 61.3}, "isochoric_heat_capacity_J_per_K_mol_atoms": {"50 K": 6.1, "100 K": 15.2, "200 K": 21.6, "298 K": 23.4, "600 K": 24.5, "1000 K": 24.8}, "isochoric_specific_heat_at_298_K_J_per_g_K": 0.402, "mean_on_site_force_constant_N_per_m": {"Sc": 112, "Ge": 114}, "rms_displacement_along_one_axis_at_298_K_Å": {"Sc": 0.084, "Ge": 0.085}, "rms_displacement_along_one_axis_at_0_K_Å": {"Sc": 0.047, "Ge": 0.042}, "rms_displacement_by_axis_at_298_K_Å": {"Sc": {"c": 0.084, "perpendicular to c": 0.084}, "Ge": {"c": 0.094, "perpendicular to c": 0.08}}}, "ground_state": {"method": "r²SCAN", "program": "dft", "energy_above_hull_meV_per_atom": 17, "magnetic_order": "none"}, "notes_on_the_results": {"notes": ["The zone's boundary is listed only where a wave doubles the cell. The softest mode there has 59% of its kinetic energy on Ge and 41% on Sc, and moves the atoms mostly perpendicular to c. Ge moves furthest."]}, "run_times": {"this_property": ["r²SCAN single point, 56 runs: from 36 s (42 atoms, 4×4×4 k-mesh) to 5.6 min (84 atoms, 32 k-points) on 16 vCPUs, summing to 3.0 h.", "phonopy, phonon spectrum and thermal properties from given force constants (42 atoms): 3 s on 4 vCPUs (AMD EPYC).", "phonopy, phonon density of states from given force constants (42 atoms): 2 s on 4 vCPUs (AMD EPYC).", "phonopy, phonon dispersion from given force constants (42 atoms): 2 s on 4 vCPUs (AMD EPYC).", "Together these used 47 vCPU-hours."]}}